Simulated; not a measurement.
{"title": "Diffusion of Cr through NbB₂, by Nb vacancies", "series": ["Cr in conducting borides, oxides and phosphides, on a metal's site", "Guests in NbB₂, on the Nb site"], "method": "Plane-wave PAW DFT in our DFT code, in a neutral periodic cell of the ideal crystal, of fixed size, at 0 K, with no zero-point energy or spin–orbit coupling. The learned potential PET-OMat-S 1.0 proposed starting structures, and gives none of the values. r²SCAN relaxed them with quicker settings: a 2×2×2 k-mesh, a smearing of 0.2 eV, coarser grids, larger cores for a host's late metals, and plane waves that fade out around 390 eV. r²SCAN's energies are single points at those structures, on a 6×6×5 mesh (interpolated from a coarser one) with that cutoff at 510 eV and a search for lower electronic and magnetic states, and are extrapolated from a smearing of 0.1 eV to none. PBEsol, RPBE and optB86b-vdW gave single points on the coarse mesh, with spin only where r²SCAN has moments and with those structures stretched to each one's own lattice, and take r²SCAN's correction for the mesh.", "search": "The potential found 7 forms and tried 41 paths between them. r²SCAN then made 8 relaxations, screened the saddles that could matter by single points, and made 3 climbing-image elastic bands, from bent starts. No saddle's vibrations were calculated. The search allows one vacancy, within 5.6 Å of the guest, and at most one host atom on a wrong site, so it leaves out clusters of vacancies. This is diffusion through the perfect lattice, while in a real film grain boundaries are often much faster.", "definitions": "The migration barrier is the highest saddle of the lowest path found on which the guest can travel without end, over the defect's lowest form. The pair has to travel as a whole, so the vacancy must also get round the guest, or leave it and come back. A binding energy is positive where the two attract. The activation energies are the highest saddle over the lone guest on its site, with and without the cost of making the vacancy, and hold at low temperature while few guests are paired. But where a vacancy costs less than the binding energy, most guests on these sites are paired in equilibrium, so the one with equilibrium vacancies counts from the pair, and equals the migration barrier. Clusters aren't allowed for. A guest that prefers another sort of site has to pay that difference too. A removed host atom joins its own pure element (body-centred cubic Nb; α-rhombohedral B), so energies for different sites aren't for one equilibrium. A relaxation volume is by how much the defect would swell the crystal at a fixed shape (which the bulk modulus also assumes), and directions are on the conventional cell's three axes.", "known_errors": "Against measurements, the main method's activation energies with equilibrium vacancies, taken at a pure element's chemical potential or midway between the two and not at these records' narrower limits, were 51% off on average (2.25 eV, and at worst 101% too high, for Mo in MoSi₂) for 10 cases in TiC, ZrC, NbC, NiAl, MoSi₂, TiSi₂, CoSi₂ and TiN, and 9 were too high. That misses our mark for the values. The other functionals erred alike. The cell's size and the search's limits explain a part. The rest, which wasn't tested, is probably that real samples are off stoichiometry, and diffuse by clusters of defects or along boundaries. So diffusion in a real film may be many decades faster. The barrier wasn't checked apart from the other terms. In tests, a final mesh 1.6 times as dense moved 9 barriers by 0.01 eV on average (0.4% of their size, and 0.03 eV at most), and 21 vacancies' formation energies by 0.03 eV on average (1.4% of their size, and 0.13 eV at most). Cells of twice the size moved 14 barriers by 0.09 eV on average (3.0% of their size, and 0.39 eV at most), and 12 vacancies' formation energies by 0.07 eV on average (2.3% of their size, and 0.29 eV at most). VASP in our DFT code's place moved 7 barriers by 0.01 eV on average (0.3% of their size, and 0.02 eV at most), and 4 vacancies' formation energies by 0.01 eV on average (0.3% of their size, and 0.02 eV at most). The search can miss a lower path or form. Of 53 routes that a test searched again, twice as hard and with other potentials, 4 ended with a saddle or a resting form over 0.1 eV lower, and 2 with one that much higher, by up to 23% of the barrier. Binding energies are less sure in proportion. The denser mesh moved 7 of them by 0.03 eV on average (9% of their size, and 0.06 eV at most), and the larger cells moved 10 by 0.04 eV (10%, and 0.14 eV at most).", "host": {"name": "NbB₂", "structure": "AlB₂ type", "space_group": "P6/mmm (191)", "r²SCAN lattice constants, Å": [3.102, 3.102, 3.324], "r²SCAN bulk modulus, GPa": 297, "supercell": "192 sites, at least 12.41 Å from their images", "formation energy, eV per atom": {"r²SCAN": -0.75, "PBEsol": -0.79, "RPBE": -0.71, "optB86b-vdW": -0.74}, "r²SCAN mean Bader charges, e": {"Nb": 1.42, "B": -0.71}}, "values": {"migration barrier, eV": {"r²SCAN": 5.43, "PBEsol": 5.45, "RPBE": 5.12, "optB86b-vdW": 5.16}, "vacancy's formation energy, eV": {"against pure Nb": {"r²SCAN": 1.35, "PBEsol": 1.87, "RPBE": 1.36, "optB86b-vdW": 1.57}}, "binding energy of the lowest pair, eV": {"r²SCAN": 0.0, "PBEsol": -0.01, "RPBE": -0.01, "optB86b-vdW": -0.01}, "activation energy at a fixed concentration of vacancies, eV": {"r²SCAN": 5.42, "PBEsol": 5.46, "RPBE": 5.13, "optB86b-vdW": 5.17}, "r²SCAN binding energy of a pair 5.37 Å apart, eV": 0.0, "the path's highest hop that moves the guest": {"in which": "the guest moves 2.93 Å", "its top over the lowest pair, eV": {"r²SCAN": 2.81, "PBEsol": 3.14, "RPBE": 2.8, "optB86b-vdW": 2.94}}, "directions": "That barrier is for travel within the (0 0 1) plane or any equivalent. A vacancy that goes further than 5.6 Å from the guest wasn't tried, and might open more directions at that barrier.", "migration barrier in all three dimensions (an upper bound), eV": {"r²SCAN": 8.25, "PBEsol": 8.42, "RPBE": 7.85, "optB86b-vdW": 8.11}, "agreement": "r²SCAN, PBEsol, RPBE and optB86b-vdW put the migration barrier from 5.12 to 5.45 eV, a spread of 6% of r²SCAN's value."}, "rates": {"about": "Each is log₁₀ of a rate in s⁻¹, as ν exp(−E/kT) with that functional's energy. ν is 5.4 THz, the frequency in a sine-shaped well of the limiting hop's r²SCAN height, length and mass. That leaves out the entropy and the number of equivalent hops, which can add two or more decades, and an error of 0.1 eV is 0.75 decades at 400 °C.", "one pair's passages over the highest saddle": {"100 °C": {"r²SCAN": -60.6, "PBEsol": -60.9, "RPBE": -56.5, "optB86b-vdW": -56.9}, "400 °C": {"r²SCAN": -27.9, "PBEsol": -28.1, "RPBE": -25.6, "optB86b-vdW": -25.9}, "800 °C": {"r²SCAN": -12.8, "PBEsol": -12.9, "RPBE": -11.3, "optB86b-vdW": -11.5}}}, "the lowest form, in r²SCAN": {"form": "The guest is on a site of Nb, 0.01 Å from its centre. Empty site: Nb (5.4 Å from the guest).", "guest's nearest atoms' distances, Å": {"B": [2.41, 2.41, 2.41, 2.41, 2.41, 2.41, 2.42, 2.42, 2.42, 2.42, 2.42, 2.42], "Nb": [3.1, 3.1, 3.11, 3.11, 3.11, 3.11]}, "guest's Bader charge, e": 1.1, "guest's Bader volume, Å³": 9.1, "guest's moment, μB": 2.73, "relaxation volume, Å³": -6.9, "atoms around the guest (x y z from it, Å)": "B 1.53 -0.88 -1.64; B -1.53 -0.88 -1.64; B 1.53 -0.88 1.64; B -1.53 -0.88 1.64; B 1.53 0.89 -1.64; B -1.53 0.89 -1.64; B 1.53 0.89 1.64; B -1.53 0.89 1.64; B 0.00 1.78 -1.64; B 0.00 1.78 1.64; B 0.00 -1.78 -1.64; B 0.00 -1.78 1.64; Nb 3.10 0.01 0.00; Nb -3.10 0.01 0.00; Nb 1.55 -2.69 0.00; Nb -1.55 -2.69 0.00; Nb 1.56 2.70 0.00; Nb -1.56 2.70 0.00; Nb 0.00 0.00 -3.35; Nb 0.00 0.00 3.35"}, "the highest saddle, in r²SCAN": {"on a hop in which": "an atom of Nb moves 3.08 Å", "that atom's nearest atoms' distances, Å": {"B": [2.08, 2.08, 2.31, 2.31, 2.48, 2.48, 2.49, 2.49], "Cr": [2.5]}, "guest's nearest atoms' distances, Å": {"B": [2.2, 2.2, 2.29, 2.29, 2.3, 2.3, 2.54, 2.54, 2.56, 2.56], "Nb": [2.5, 2.82, 2.83]}, "guest's Bader charge, e": 0.88, "guest's Bader volume, Å³": 9.1, "guest's moment, μB": 1.97, "relaxation volume, Å³": -0.5, "guest's moment in the other methods, μB": {"PBEsol": 0.63, "RPBE": 1.22, "optB86b-vdW": 0.9}, "atoms around the guest (x y z from it, Å)": "B -1.24 0.70 1.68; B -1.24 0.70 -1.68; B 0.31 1.55 1.65; B 0.31 1.55 -1.65; B -1.20 -1.07 1.65; B -1.19 -1.07 -1.65; Nb 2.16 -1.25 0.00; B 1.86 0.60 1.62; B 1.86 0.60 -1.62; B 0.40 -1.94 1.62; B 0.40 -1.94 -1.62; Nb -1.26 2.52 0.00; Nb -2.83 -0.19 0.00; B 1.88 -1.10 2.06; B 1.88 -1.10 -2.06; Nb 1.87 2.42 0.00; Nb -1.16 -2.85 0.00; Nb 0.30 -0.19 3.42; Nb 0.30 -0.19 -3.42"}, "path": {"about": "Energies here are r²SCAN's with the quicker settings, over form A, which is the lowest with the final ones. These hops can be repeated without end, and each round advances the guest by 1.55 Å along [1 0 0] on average.", "forms": {"A": {"energy, eV": 0.0, "form": "The guest is on a site of Nb, 0.01 Å from its centre. Empty site: Nb (5.4 Å from the guest)."}, "B": {"energy, eV": 0.16, "form": "The guest is on a site of Nb, 0.08 Å from its centre. Empty site: Nb (3.0 Å from the guest)."}}, "hops": [{"from": "B", "to": "B", "in which": "an atom of Nb moves 3.08 Å", "top, eV": 5.42}, {"from": "B", "to": "B", "in which": "the guest moves 2.93 Å", "top, eV": 2.78}]}, "notes_on_the_results": {"doubts": ["In r²SCAN this ideal crystal would gain by forming vacancies at any chemical potentials, so a real one probably differs from it, and nothing is given for an equilibrium."]}, "run_times": ["r²SCAN relaxation of the perfect supercell, in our DFT code (192 atoms): 84 s on 16 vCPUs (AMD EPYC).", "r²SCAN single points at the full cutoff, on the fine mesh with a search for lower electronic states, and on the coarse mesh, in our DFT code, 2 runs (191 to 192 atoms): 463 to 1,303 s each on 32 vCPUs (AMD EPYC, Intel Xeon).", "single points in PBEsol, RPBE, optB86b-vdW, in our DFT code, 2 runs (191 to 192 atoms): 314 to 372 s each on 8 vCPUs (AMD EPYC, Intel Xeon).", "relaxations of a reference crystal or molecule in each functional, in our DFT code, 8 runs (1 to 36 atoms): 7 to 52 s each on 8 vCPUs (AMD EPYC).", "a search for forms and paths with the learned potential PET-OMat-S 1.0, which only proposes structures (191 atoms): 1,169 s on 8 vCPUs (AMD EPYC).", "a stretch of the search for the lowest path, which is many r²SCAN relaxations and elastic bands, in our DFT code (191 atoms): 217 s on one H100.", "r²SCAN single points at the full cutoff, on the fine mesh with a search for lower electronic states, and on the coarse mesh, in our DFT code, 6 runs (191 to 192 atoms): 35 to 45 s each on one H100.", "single points in PBEsol, RPBE, optB86b-vdW, in our DFT code, 2 runs (191 to 192 atoms): 32 to 184 s each on one H100.", "a search for single sites' forms with the learned potential PET-OMat-S 1.0, which only proposes structures, 2 runs (191 to 192 atoms): 107 to 722 s each on 4 vCPUs (AMD EPYC).", "r²SCAN relaxations of one site, in our DFT code, 2 runs (191 to 192 atoms): 99 to 435 s each on 8 vCPUs (AMD EPYC, AMD EPYC 9755)."]}